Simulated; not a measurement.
{"formula": "WCo7", "space_group": "P-6m2", "property": "vacancy", "of": {"defect": "W vacancy", "charge": 0}, "method": {"name": "r²SCAN supercell, relaxed in a fixed cell", "program": "dft", "known_error": "In 25 pure metals the vacancy's energy was 0.3 eV from the measured one on average and up to 1.1 eV off; no alloy or metallic compound was checked, and of magnetic compounds only two oxides, whose O vacancies were 0.3 and 0.9 eV too high."}, "notes": ["It is in a ferromagnetic supercell of 64 atoms that repeats every 9.5 Å.", "The values leave out spin–orbit coupling.", "The remaining notes are on the crystal's structure and ground state.", "r²SCAN puts the magnetic metals Cr, Fe and Co too low in energy beside many of their compounds, so one that has been made can seem unstable, most of all where that element is among its competing phases.", "r²SCAN can give a metal moments that are too large, or that the real one lacks, and can choose the wrong order."], "caution": "Some of these results are doubtful; see the notes after them.", "values": {"formation_energy_with_its_atom_put_in_its_element_eV": 0.88, "the_same_with_no_atom_moved_eV": 1.56, "element_as": "bcc W (space group Im-3m)", "change_of_net_moment_muB": 6.8}, "structure": {"cell": {"a": 5.03, "c": 4.048}, "sites": [["W", "1a", 0, 0, 0], ["Co", "1d", "1/3", "2/3", 0.5], ["Co", "3j", 0.4991, 0.5009, 0], ["Co", "3k", 0.8277, 0.1723, 0.5]], "relaxed_in": "r²SCAN", "starting_structure": "an ordered model of a disordered alloy, made by putting other elements into a structure from the Materials Project or the Crystallography Open Database and relaxing it with the learned potential PET-OMat"}, "ground_state": {"method": "r²SCAN", "program": "dft", "energy_above_hull_meV_per_atom": 161, "magnetic_order": "ferromagnetic"}, "notes_on_the_results": {"notes": ["Relaxing moves the nearest atoms: 12 Co by 0.10 Å inwards on average.", "A learned potential (PET-OMat) gave DFT its first guess, and found no other low minimum by pushing the atoms around this vacancy.", "The crystal lies above a mixture that has elemental W, so W's chemical potential in it may be above the element's, which would raise the energy by as much."]}, "run_times": {"this_property": ["The learned potential PET-OMat, relaxations of a supercell with a vacancy (63 atoms, 1 defect position): 24 s on 16 vCPUs (Intel Xeon).", "r²SCAN relaxation in a fixed cell, 2 runs (3×3×3 k-mesh, spin-polarised): 3.2 min (63 atoms, 5 steps) and 4.0 min (64 atoms, 6 steps) on 16 vCPUs (AMD EPYC).", "r²SCAN single point, 2 runs (8 atoms, spin-polarised): 16 s (216 k-points) and 71 s (1,728 k-points) on 4 vCPUs (AMD EPYC 9R45).", "r²SCAN single point (63 atoms, 3×3×3 k-mesh, spin-polarised): 1.7 min on 16 vCPUs (AMD EPYC).", "r²SCAN single point (63 atoms, 6×6×6 k-mesh, spin-polarised): 5.2 min on 32 vCPUs (AMD EPYC).", "Together these used 5.4 vCPU-hours.", "Its runs, timed or not, include those on the perfect crystal, but not any shared ones behind its element's energy."]}}